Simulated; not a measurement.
{"formula": "In4As3P", "space_group": "Pmm2", "property": "vacancy", "of": {"defect": "In vacancy", "site": ["In", "1b", 0, 0.5, 0.0151], "ends_as": "As on In's site beside a vacancy of As", "charge": 0}, "method": {"name": "r²SCAN+rVV10 supercell, relaxed in a fixed cell", "program": "dft", "known_error": "In 25 pure metals the vacancy's energy was 0.3 eV from the measured one on average and up to 1.1 eV off, and five vacancies other than O's in compounds with a gap were 0.2 to 1.1 eV too low; no alloy or metallic compound was checked, and of magnetic compounds only two oxides, whose O vacancies were 0.3 and 0.9 eV too high."}, "notes": ["It is in a supercell of 64 atoms that repeats every 12.1 Å.", "In the compound the chemical potential of In is at most its element's, and wherever it is lower, the vacancy costs less by as much.", "This functional tends to spread electrons that may really be localised, with a distortion and a deep level, and no starting structure was made to localise a single one.", "Only the neutral defect was calculated, though in a crystal with a gap a charged one may cost less.", "An element's sites are numbered in the order in which the structure lists them."], "caution": "The crystal's structure or ground state is in some doubt; see the notes after the results.", "structure": {"cell": {"a": 4.264, "b": 8.531, "c": 6.032}, "sites": [["In", "1a", 0, 0, 0], ["In", "1b", 0, 0.5, 0.0151], ["In", "2h", 0.5, 0.2559, 0.4998], ["As", "1c", 0.5, 0, 0.2544], ["As", "2g", 0, 0.2536, 0.7538], ["P", "1d", 0.5, 0.5, 0.2532]], "relaxed_in": "r²SCAN+rVV10", "starting_structure": "a calculated one from the Materials Project"}, "values": {"formation_energy_with_its_atom_put_in_its_element_eV": 3.46, "the_same_with_no_atom_moved_eV": 4.61, "element_as": "fcc In (space group Fm-3m)", "change_of_net_moment_muB": null}, "ground_state": {"method": "r²SCAN+rVV10", "program": "dft", "energy_above_hull_meV_per_atom": 2, "magnetic_order": "none"}, "notes_on_the_results": {"notes": ["Of the sites that DFT relaxed, the cheapest is In2.", "Relaxing moves the nearest atoms: 2 P by 0.16 Å inwards; 2 As by 0.20 to 2.51 Å inwards. One As atom moves into the empty site and leaves its own, so the defect is an antisite beside a vacancy of As. The distances that shorten by 0.4 Å or more, to under 3.6 Å, are 1 As–As from 4.20 to 2.53 Å, 2 As–P from 4.25 to 2.41 Å, 1 In–In from 4.26 to 3.19 Å and 1 In–In from 4.29 to 3.54 Å.", "It has no moment in this cell, where both spins share an odd number of electrons equally, though a lone vacancy would have at least one unpaired. A state with 0.8 μB lies 0.04 eV lower in this cell. It was set aside, since it lies higher once each has its estimated correction for band filling. That estimate is rough for such a vacancy, so its moment is unsure. The crystal's gap in r²SCAN+rVV10 is 0.33 eV, and the vacancy leaves 1.0 electrons in the conduction band or near it. Electrons or holes crowd the band of so small a cell, and an estimate of that, 0.32 eV, has been taken off the energy. Even so, the vacancy's energy can lie 0.5 eV from a lone one's.", "A learned potential (PET-OMat) gave DFT its first guesses, and found no other low minimum by pushing the atoms around this vacancy. Ten further starting structures for DFT had a new bond between two of the vacancy's anions. One of those gave the lowest form. Also relaxed: In1, 0.25 eV higher (its largest move is As's 0.36 Å); In3 from its first guess, 0.41 eV higher (its largest move is As's 0.37 Å); In2 from its first guess, 0.57 eV higher (its largest move is As's 0.38 Å); In3 from a starting structure with bonded anions, 0.84 eV higher; In3 from a starting structure with bonded anions, 0.88 eV higher; In2 from a starting structure with bonded anions, 1.43 eV higher.", "The remaining notes are on the crystal's structure and ground state.", "In r²SCAN+rVV10, a gap as narrow as this crystal's is often half the real one, or less."]}, "run_times": {"this_property": ["The learned potential PET-OMat, relaxations of a supercell with a vacancy (63 atoms, 3 defect positions): 35 s on 16 vCPUs (Intel Xeon).", "r²SCAN+rVV10 relaxation in a fixed cell, 29 runs (8 k-points): from 47 s (63 atoms, 4 steps) to 4.2 min (63 atoms, 18 steps) on 16 vCPUs, summing to 57 min.", "r²SCAN+rVV10 single point, 36 runs (63 atoms): from 37 s (8 k-points) to 4.1 min (8 k-points, spin-polarised) on 16 vCPUs (AMD EPYC), summing to 54 min.", "r²SCAN+rVV10 single point, 2 runs (8 atoms): 16 s (64 k-points) and 29 s (216 k-points) on 4 vCPUs (AMD EPYC).", "Together these used 30 vCPU-hours.", "Its runs, timed or not, include those on the perfect crystal, but not any shared ones behind its element's energy."]}}